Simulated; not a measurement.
{"formula": "Tl2UTe3", "space_group": "C2/m", "property": "band gap", "method": {"name": "HSE06, without phonons or spin–orbit coupling", "program": "dft", "known_error": "We have no test on such magnets, and in our tests on four magnetic dioxides of actinides HSE06 missed the measured gap by 0.3 eV on average."}, "notes": ["Whether the gap is direct is judged in the zone of the magnetic cell, which is twice as large as the crystal's primitive cell and folds its bands.", "Spin–orbit coupling, which is left out, may narrow or close this gap.", "In our tests on 202 insulators with thallium, it took 0.15 eV off the gap in the median, and up to 1.0.", "HSE06 with spin–orbit coupling isn't set up here for magnets.", "The remaining notes are on the crystal's structure and ground state.", "A partly filled 5f shell has several states in r²SCAN, and a calculation can end in one that is up to 0.1 eV per atom above the lowest, with another gap and another ranking of the magnetic orders. In our tests, r²SCAN's volumes for metals with moments on uranium ran from 4% too small to 7% too large.", "DFT can miss strong correlation in the 5f bands of uranium, so the real states at the Fermi level may be quite different.", "The ground state's band edges weren't searched for again with spin–orbit coupling, so its gap with that may be too wide. The ground state's two gaps alone don't show whether spin–orbit coupling has inverted the bands.", "r²SCAN+rVV10 can give a metal moments that are too large, or that the real one lacks, and can choose the wrong order."], "caution": "Some of these results are doubtful; see the notes after them.", "values": {"band_gap_eV": 0.98, "gap_type": "direct", "least_direct_gap_eV": 0.98, "band_gap_with_spin_orbit_eV": null}, "structure": {"cell": {"a": 7.949, "b": 13.481, "c": 8.364, "beta": 107.54}, "sites": [["Tl", "2a", 0, 0, 0], ["Tl", "2d", 0, 0.5, 0.5], ["Tl", "4g", 0, 0.3474, 0], ["U", "4h", 0, 0.1697, 0.5], ["Te", "4i", 0.2075, 0, 0.7107], ["Te", "8j", 0.2404, 0.182, 0.2719]], "relaxed_in": "r²SCAN+rVV10", "starting_structure": "a calculated one from the Alexandria database"}, "ground_state": {"method": "r²SCAN+rVV10", "program": "dft", "energy_above_hull_meV_per_atom": 0, "band_gap_eV": 0.0, "band_gap_with_spin_orbit_eV": 0.07, "magnetic_order": "antiferromagnetic", "kind_of_order_is_decided_in_this_method": false}, "notes_on_the_results": {"notes": ["HSE06's state is the lower of two that were found with the d or f orbitals filled differently, by 34 meV per atom.", "The structure was relaxed as a metal's, since r²SCAN+rVV10 leaves it no gap.", "The remaining notes are on the crystal's structure and ground state.", "The ground state's moments on uranium are the spins alone, without the orbital moments that spin–orbit coupling brings. The real moments on uranium, and their order, may be quite different, and in many such metals they vanish.", "The magnetic order is undecided, since the lowest states are too close to rank with confidence.", "The ground state's bands, in r²SCAN+rVV10, touch or overlap only slightly, and that functional can close a real gap."]}, "run_times": {"this_property": ["HSE06 single point with band energies, 3 runs (24 atoms, 12 k-points, spin-polarised): from 28 min to 2.4 h (both of those: bands at 9 k-points) on 32 vCPUs (Intel Xeon), summing to 5.0 h.", "PBEsol+U single point, 2 runs (24 atoms, 4 k-points, spin-polarised): 29 s to 2.6 min each on 4 vCPUs (Intel Xeon).", "PBEsol+U search for the lowest filling of the orbitals (24 atoms, 4 k-points, spin-polarised, light settings): 67 s on 4 vCPUs (Intel Xeon).", "Together these used 161 vCPU-hours."]}}